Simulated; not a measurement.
{"property": "capture of carriers at a defect's level", "host": "monoclinic HfO₂", "formula": "HfO2", "space_group": "P2_1/c", "defect": "C on a site of O next to a vacancy of O", "symbol": "C_O–v_O", "level": "(0/-1)", "lies_on": "site 1 of O's 2 kinds (4 Hf at a mean 2.20 Å in the crystal) and site 2 of O's 2 kinds (3 Hf at a mean 2.08 Å in the crystal)", "series": ["Capture at the levels of C_O–v_O in monoclinic HfO₂", "Capture at the (0/-1) level of C_O in monoclinic HfO₂, alone and with a neighbouring defect", "Capture at the (0/-1) level of v_O in monoclinic HfO₂, alone and with a neighbouring defect"], "method": "Every value is calculated by DFT, and not measured, in our plane-wave PAW DFT code. Each is under its method's name: the screened hybrid HSE06; DD-r²SCAN, which is r²SCAN with a share of 1/ε∞ = 0.22 of unscreened exact exchange; the middle-range hybrid HISS; or plain r²SCAN, whose gap is too narrow. The cell has 144 sites, on r²SCAN's lattice, with one mean-value k-point and smooth cutoffs centred on 510 eV (HSE06 and HISS) and 540 eV (DD-r²SCAN and r²SCAN). Each charge's start came from a search of many sites, shapes and spins in r²SCAN and HSE06, on an earlier build. HSE06 relaxed those starts. To find two states that a downhill path joins, one charge's structure is then given the other charge and relaxed. Each method relaxed both states at those spins, and followed each along the line through the minima, with closed shells kept unpolarised. Lower electronic states were searched for at both minima's structures, and not at the other points. The points take a looser SCF tolerance than the default, which moved a test's energy by under 0.2 meV. Where the carrier leaves its orbital on the defect, the difference of the two curves is extended as a straight line. Levels have Kumagai and Oba's correction (Phys. Rev. B 89, 195205), and count from that method's own band edges. The ions beyond the cell are added, as a second vibration that a point charge displaces, to the relaxation energies, Huang–Rhys factors, light, barriers and cross-sections. Cross-sections follow Alkauskas, Yan and Van de Walle (Phys. Rev. B 90, 075202), on each method's anharmonic curves. All take HSE06's electron–phonon coupling with the bands within 26 meV of the edge, uncorrected for the cell's charge, and a point charge's Sommerfeld factor at HSE06's harmonic mean mass. That analysis is by our own code. There is no spin–orbit coupling, dispersion term, vibrational entropy or narrowing of the gap by vibrations.", "lab_check": {"result": "This kind missed most of the marks that were set before it was compared with measurements. Only its levels passed. The figures are HSE06's, mostly for Si, Ge and GaN, and no gate oxide or silicon nitride was checked.", "levels": "Passed in HSE06 and DD-r²SCAN, and missed in the other two. 55 of 57 were found, and missed by 0.13 eV on average (10% of the gap), and by up to 0.67. DD-r²SCAN's missed by 0.13, HISS's by 0.18 and r²SCAN's by 0.28. Differences within a host missed by 0.14 eV, which is 90% of their mean size, though those over 0.2 eV had the right sign in 93% of pairs. The only three in oxides (Ga₂O₃ and ZnO) were all about 0.4 eV too shallow (34 to 71% of their depth). HSE06's gaps of GaN and AlN are 8% too narrow, and the other hybrids' 5 to 16% too wide. Oxides' gaps may be further off.", "relaxation_energies": "Missed. 20 were too large by 0.17 eV on average (53% of the measured mean), as an offset and not a factor, and the other hybrids' were larger still. In GaN about 0.07 eV of that comes from how the measured ones are defined. Changes within a host were good to 28%, and those over 0.1 eV had the right sign in 96% of pairs. Ten phonon energies were 37% too low, largely as they leave out the ions beyond the cell.", "light": "Missed. All 16 energies were too low, by 0.45 eV on average (17%; DD-r²SCAN's missed by 12% and HISS's by 11%) and by up to 1.3 in ZnO, though changes over 0.2 eV within a host all had the right sign. Ten widths in GaN were within 11% on average, but their order was unreliable.", "cross_sections": "Missed badly. 30 of 44 got a value. The 16 that release under three times their relaxation energy were off by a median factor of 10, and by up to 10⁵. The other 14 were off by a median factor of about 6,000, and by up to 10¹⁰ or more, nearly all too low, as were all 7 at attractive centres.", "barriers": "Missed. The cross-sections' own had a value for only 11, which missed by 0.02 eV on average, or as much as their size. Of the 16 classical barriers on the curves, 8 were under 0.1 eV, and the rest were 0.12 to 2.3 eV. So a high barrier or a small cross-section here doesn't show that the real capture is slow."}, "known_error": "A random sample, of 69 levels of 25 defects, was repeated in HSE06 in a cell about twice as large, at one k-point. In gaps over 2 eV the levels moved by 0.3% of the gap on average, the relaxation energies by 1.5% of their mean and the barriers by 5% of theirs. In narrower gaps those were 1.3%, 7% and 27%, the last mostly in a few cases. Cross-sections typically moved under twofold, but at worst by over 10⁵ (in Ge). By the later, fuller set of those repeats, about one in nine distances between the minima, and one in seven Huang–Rhys factors, moved by 10% or more. Searching 26 crossings in all coordinates changed their barriers by about 20% of their mean, and lowered 5 by over 0.1 eV. In a small cell, VASP's HSE06 repeated 172 sums of the two relaxation energies to 0.3% of their mean in the wider gaps, and to 0.5% in the narrower. In one more it ended in another electronic state, and was 55% higher. A barrier that rests on an extended curve is rough. Searching 61 defects again, with three times the random moves, found a lower state at 7 of their 183 stable charges (4%).", "definitions": "Q is the mass-weighted distance along the straight line from the higher charge's minimum (x = 0) to the lower's (x = 1). A charge's relaxation energy is its energy at the other's structure above its own minimum. Its phonon energy is from the cell's curvature along Q about that minimum, and its Huang–Rhys factor counts the phonons in its relaxation. A barrier on the curves is the least classical energy at which the two states meet, with the carrier at its band's edge. Tunnelling or a crossing off the line can make a real activation energy far lower, and a repulsive centre's field adds to it. Marcus's is (released − λ)²/4λ, for the mean relaxation energy λ, where the two are within twofold. A capture is inverted if it releases more than the final charge's relaxation energy. Light's energies are vertical ones, between the level and that band's edge. They're given where they lie in the gap and both charges keep the carrier on the defect, and don't show that it glows. A width is at half height, for a Gaussian. It takes one vibration along the line for all those in the cell, and so is narrower than they would give wherever soft and stiff ones both take part. A cross-section is for direct capture by many phonons alone, into one final structure, and is the coefficient over √(3kT/m), with the density-of-states mass. It leaves out capture through excited or hydrogen-like states, other vibrations, Auger capture and light, so a real one can be far larger. The carrier is taken to be in its band, though many oxides trap holes by themselves. A host's atom between the sites, with an empty site beside it, has sometimes just swung aside by about 1 Å, with its bonds whole. A small v is a vacancy.", "notes_with_values_in_HSE06_unless_they_name_another_method": ["In this host HSE06 traps a hole with no defect, about 0.11 eV from its band's edge. So a defect binds one only by as much as its level is deeper than that."], "band_gap_eV": {"HSE06": 5.72, "DD-r²SCAN": 6.58, "HISS": 6.58, "r²SCAN": 4.59}, "level_above_valence_band_eV": {"HSE06": 4.55, "DD-r²SCAN": 4.98, "HISS": 5.19, "r²SCAN": 3.73}, "distance_between_the_minima_u½Å": {"HSE06": 3.34, "DD-r²SCAN": 3.33, "HISS": 3.35, "r²SCAN": 3.29}, "longest_move_of_an_atom_Å": {"HSE06": 0.16, "DD-r²SCAN": 0.16, "HISS": 0.16, "r²SCAN": 0.16}, "part_of_each_relaxation_energy_from_ions_beyond_the_cell_eV": 0.28, "states": [{"charge": 0, "net_spin_μB": 0, "structure_in_HSE06": "One C lies 0.38 Å from a 4-fold site of O, with 4 Hf at 2.07 to 2.24 Å and 1 O at 2.69 Å. A 3-fold site of O is empty, 2.16 Å from the C.", "relaxation_energy_eV": {"HSE06": 1.08, "DD-r²SCAN": 1.12, "HISS": 1.16, "r²SCAN": 1.03}, "phonon_energy_meV": {"HSE06": 25, "DD-r²SCAN": 25, "HISS": 26, "r²SCAN": 24}, "Huang_Rhys_factor": {"HSE06": 36.0, "DD-r²SCAN": 36.0, "HISS": 38.0, "r²SCAN": 34.0}}, {"charge": -1, "net_spin_μB": 1, "structure_in_HSE06": "One C lies on a 4-fold site of O, with 4 Hf at 2.09 to 2.17 Å and 1 O at 2.68 Å. A 3-fold site of O is empty, 2.32 Å from the C.", "relaxation_energy_eV": {"HSE06": 1.02, "DD-r²SCAN": 1.06, "HISS": 1.1, "r²SCAN": 0.95}, "phonon_energy_meV": {"HSE06": 24, "DD-r²SCAN": 25, "HISS": 25, "r²SCAN": 24}, "Huang_Rhys_factor": {"HSE06": 34.0, "DD-r²SCAN": 35.0, "HISS": 36.0, "r²SCAN": 32.0}}], "electron_capture": {"reaction": "C_O–v_O(0) + e⁻ → C_O–v_O(-1)", "centre": "neutral", "energy_released_eV": {"HSE06": 1.17, "DD-r²SCAN": 1.6, "HISS": 1.39, "r²SCAN": 0.85}, "barrier_rests_on_an_extended_curve_in": "HSE06", "barrier_on_the_curves_eV": {"HSE06": 0.01, "DD-r²SCAN": 0.08, "HISS": 0.02, "r²SCAN": 0.0}, "Marcus's_barrier_eV": {"HSE06": 0.0, "DD-r²SCAN": 0.06, "HISS": 0.01, "r²SCAN": 0.0}, "emitted_light_eV": {"HSE06": 0.15, "DD-r²SCAN": 0.54, "HISS": 0.29}, "absorbed_light_that_frees_the_carrier_eV": {"HSE06": 2.26, "DD-r²SCAN": 2.72, "HISS": 2.55, "r²SCAN": 1.88}, "doubts_on_the_cross_section": "The coupling along the line is very weak, as it is where symmetry forbids it, so other vibrations, or a band just past the edge, may carry the capture.", "direct_multiphonon_cross_section_at_300_K_cm²": {"HSE06": 3.7e-16, "DD-r²SCAN": 5.5e-17, "HISS": 2.4e-16, "r²SCAN": 3.7e-16}, "its_range_among_the_hybrids_in_decades": 0.8, "in_HSE06": {"coupling_eV_per_u½Å": 0.0036, "coupling_taken_at": "C_O–v_O(-1)", "Sommerfeld_factor_at_300_K": 1.0, "coefficient_at_300_K_cm³_per_s": 3.4e-09, "cross_section_cm²": {"150 K": 5.3e-16, "450 K": 2.8e-16}, "its_activation_energy_near_300_K_eV": -0.02}}, "hole_capture": {"reaction": "C_O–v_O(-1) + h⁺ → C_O–v_O(0)", "centre": "attractive", "energy_released_eV": {"HSE06": 4.55, "DD-r²SCAN": 4.98, "HISS": 5.19, "r²SCAN": 3.73}, "barrier_on_the_curves_eV": {"HSE06": "over 2.5", "DD-r²SCAN": "over 2.5", "HISS": "over 2.5"}, "Marcus's_barrier_eV": {"HSE06": "over 2.5", "DD-r²SCAN": "over 2.5", "HISS": "over 2.5", "r²SCAN": 1.9}, "emitted_light_eV": {"HSE06": 3.46, "DD-r²SCAN": 3.86, "HISS": 4.03, "r²SCAN": 2.7}, "its_width_at_0_K_eV": {"HSE06": 0.49, "DD-r²SCAN": 0.5, "HISS": 0.5, "r²SCAN": 0.48}, "absorbed_light_that_frees_the_carrier_eV": {"HSE06": 5.57, "DD-r²SCAN": 6.04, "HISS": 6.29}, "doubts_on_the_cross_section": "In HSE06 the capture releases over three times its relaxation energy, where one vibration gives far too little, and other routes usually take over. The coupling along the line is very weak, as it is where symmetry forbids it, so other vibrations, or a band just past the edge, may carry the capture. An attractive centre often captures much faster through its hydrogen-like states.", "direct_multiphonon_cross_section_at_300_K_cm²": {"HSE06": "under 1e-24", "DD-r²SCAN": "under 1e-24", "HISS": "under 1e-24", "r²SCAN": "under 1e-24"}, "in_HSE06": {"coupling_eV_per_u½Å": 0.0014, "coupling_taken_at": "C_O–v_O(0)", "Sommerfeld_factor_at_300_K": 15.0}}, "agreement_between_methods": {"the_level_lies": {"in the gap's upper half": "HSE06, DD-r²SCAN, HISS and r²SCAN"}, "the_lower_barrier_on_the_curves_is": {"the electron's": "HSE06, DD-r²SCAN, HISS and r²SCAN"}, "the_electron's_capture_is": {"inverted": "HSE06, DD-r²SCAN and HISS", "not inverted": "r²SCAN"}, "the_hole's_capture_is": {"inverted": "HSE06, DD-r²SCAN, HISS and r²SCAN"}, "range_of_λ_among_the_hybrids_as_percent_of_its_mean": 7}, "atoms_in_HSE06": {"orbital_that_takes_the_carrier": "By Löwdin's projections at x = 0.5 and one k-point, which can make like atoms differ, it has 37% on Hf5 (mostly d), 17% on Hf2 (mostly d) and 17% on Hf1 (mostly d), and 3% on the half of the atoms that is furthest from the defect.", "bonds_and_near_distances_that_change_most_Å_from_0_to_-1": ["Hf2–Hf5 4.313 → 4.089", "Hf1–Hf2 3.746 → 3.543", "Hf1–Hf5 3.610 → 3.430", "O11–Hf5 2.126 → 2.209", "O10–Hf5 2.025 → 2.107", "Hf4–C1 2.244 → 2.165", "Hf2–O9 2.103 → 2.171", "Hf6–O1 2.118 → 2.050", "O8–Hf1 2.172 → 2.223"], "shortest_distances_between_a_vacancy's_neighbours_Å": ["Hf–Hf 3.61 → 3.43 (3.31 in the perfect crystal)", "Hf–Hf 3.75 → 3.54 (3.41 in the perfect crystal)", "Hf–Hf 4.31 → 4.09 (3.91 in the perfect crystal)"], "columns": "atom | place at x = 0, in Å from the defect's middle | move to x = 1, in Å | moments at x = 0 and 1, in μB | Bader charges likewise", "nearest_atoms": ["C1 | 0.98 0.23 0.40 | 0.16 0.02 0.04 | 0.00 0.04 | -2.05 -2.07", "Hf1 | -0.20 -0.92 1.66 | -0.01 0.04 -0.09 | 0.00 0.18 | 2.57 2.48", "Hf2 | 0.32 1.44 -1.20 | -0.05 -0.09 0.06 | 0.00 0.17 | 2.58 2.51", "Hf3 | 2.28 -1.22 -0.63 | 0.03 0.00 0.00 | 0.00 0.01 | 2.68 2.66", "Hf4 | 1.90 1.67 1.84 | 0.02 0.00 0.02 | 0.00 0.02 | 2.67 2.64", "Hf5 | -2.89 -1.40 -0.71 | 0.12 0.06 0.03 | 0.00 0.33 | 2.71 2.38", "O1 | -1.95 -1.89 1.07 | -0.01 -0.06 0.07 | 0.00 0.03 | -1.39 -1.40", "O2 | -0.64 0.47 -2.82 | 0.02 0.04 -0.07 | 0.00 0.02 | -1.38 -1.39", "O3 | 0.87 2.91 0.24 | -0.04 -0.01 0.01 | 0.00 0.00 | -1.40 -1.40", "O4 | -1.56 2.26 -1.29 | 0.00 0.06 -0.04 | 0.00 0.02 | -1.38 -1.38", "O5 | -1.50 -2.69 -1.42 | 0.00 -0.05 0.01 | 0.00 0.01 | -1.37 -1.37", "O6 | 1.82 0.21 -2.22 | -0.02 -0.02 0.01 | 0.00 0.00 | -1.41 -1.41", "O7 | 0.81 -2.54 0.37 | 0.01 0.01 -0.02 | 0.00 0.00 | -1.41 -1.41", "O8 | 0.88 0.15 3.21 | -0.01 0.01 -0.01 | 0.00 0.00 | -1.40 -1.40", "O9 | 1.34 2.87 -2.36 | -0.04 -0.03 0.02 | 0.00 0.01 | -1.40 -1.41", "O10 | -4.31 -2.45 0.28 | 0.02 0.02 0.01 | 0.00 0.01 | -1.38 -1.40", "O11 | -3.88 -2.38 -2.31 | 0.03 0.02 0.00 | 0.00 0.01 | -1.40 -1.41", "Hf6 | -3.10 -3.45 1.92 | -0.02 0.00 0.01 | 0.00 0.01 | 2.77 2.76"]}, "curves_in_HSE06": {"columns": "x | Q in u½Å | the cell's energy in eV above its own minimum, of C_O–v_O(0) | of C_O–v_O(-1). Brackets mark a point that the curve leaves out, as one charge's electrons are changing their state there or before it, and a dash one that wasn't obtained.", "points": ["-1.77 | -5.91 | 2.602 | –", "-1.30 | -4.35 | 1.402 | –", "-0.86 | -2.86 | 0.602 | (1.906)", "-0.42 | -1.39 | 0.142 | (1.372)", "0.00 | 0.00 | 0.000 | 0.733", "0.25 | 0.84 | 0.050 | 0.422", "0.50 | 1.67 | 0.202 | 0.191", "0.75 | 2.51 | 0.452 | 0.048", "1.00 | 3.34 | 0.801 | 0.000", "1.43 | 4.76 | 1.617 | 0.145", "1.86 | 6.22 | 2.740 | 0.606", "2.30 | 7.70 | 4.157 | 1.405", "2.76 | 9.23 | 5.913 | 2.605"]}, "host_crystal": {"primitive_cell_Å": ["5.1136 0.0000 -0.0068", "0.0000 5.1816 0.0000", "-0.8647 0.0000 5.2237"], "supercell_matrix": [[-1, 2, -1], [1, 2, 1], [2, -1, -1]], "nearest_image_Å": 12.4, "means_over_directions_in_r²SCAN": {"optical_permittivity": 4.55, "static_permittivity": 17.6, "mean_longitudinal_optical_phonon_meV": 83}, "masses_of_one_band_and_valley_in_HSE06": {"electron": {"density_of_states": 1.6, "harmonic_mean": 1.3}, "hole": {"density_of_states": 3.1, "harmonic_mean": 2.7}}}, "run_times": ["HSE06 relaxation and search for lower electronic states in our DFT code, 3 runs (143 atoms): 29 to 33 s each on one H100.", "HSE06 in our DFT code: both charges' relaxations, the points of both curves, and the searches for lower electronic states (143 atoms): 214 s on one H100.", "HSE06 relaxation of the perfect supercell, and band edges in the primitive cell, in our DFT code (144 atoms): 19 s on one H200.", "HSE06 electron–phonon couplings with the band edges in our DFT code (143 atoms): 153 s on one H100.", "DD-r²SCAN in our DFT code: both charges' relaxations, the points of both curves, and the searches for lower electronic states (143 atoms): 267 s on one H100.", "DD-r²SCAN relaxation of the perfect supercell, and band edges in the primitive cell, in our DFT code (144 atoms): 17 s on one H200.", "HISS in our DFT code: both charges' relaxations, the points of both curves, and the searches for lower electronic states (143 atoms): 257 s on one H100.", "HISS relaxation of the perfect supercell, and band edges in the primitive cell, in our DFT code (144 atoms): 49 s on one H200.", "r²SCAN in our DFT code: both charges' relaxations, the points of both curves, and the searches for lower electronic states (143 atoms): 1,223 s on 32 vCPUs (AMD EPYC 9755).", "r²SCAN relaxation of the perfect supercell, and band edges in the primitive cell, in our DFT code (144 atoms): 20 s on 32 vCPUs (AMD EPYC)."]}